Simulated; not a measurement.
{"formula": "RaIF", "space_group": "P4/nmm", "property": "spin–orbit splittings at the band edges", "method": {"name": "r²SCAN with spin–orbit coupling", "program": "dft", "known_error": "In our tests on 11 semiconductors with no atom heavier than tellurium, r²SCAN's split-off energies were typically 5% under the measured ones (in Carrier and Wei, arXiv:cond-mat/0403409), while its gaps are usually too narrow, and its spin splittings have had only one test against measurement (Sakano et al., arXiv:1205.3005)."}, "notes": ["The bands, and so the gap, were made self-consistent with spin–orbit coupling, with no atom moved.", "The crystal has an inversion, which with time reversal keeps every level twofold, so no band's spins are split.", "The remaining notes are on the crystal's structure and ground state.", "Nearly all the compounds of Ra from which the hull is built are copies of like elements' compounds, so a missing competing phase is likelier than usual.", "The gap of a halide in r²SCAN+rVV10 is typically 25 to 35% too narrow, by our tests.", "With spin–orbit coupling a gap in r²SCAN+rVV10 is usually too narrow, so it needn't be nearer the real one than the gap without."], "structure": {"origin_choice": 2, "cell": {"a": 4.811, "c": 7.912}, "sites": [["Ra", "2c", 0.25, 0.25, 0.1717], ["I", "2c", 0.25, 0.25, 0.6535], ["F", "2a", 0.75, 0.25, 0]], "relaxed_in": "r²SCAN+rVV10", "starting_structure": "a calculated one, made by putting other elements into a structure from the Materials Project or the Crystallography Open Database, with its cell estimated from like compounds, by learned potentials and a fit to DFT's volumes"}, "values": {"r²SCAN_gap_without_the_coupling_eV": 4.68, "r²SCAN_gap_with_the_coupling_eV": 4.32, "valence_top_at": "Γ", "conduction_bottom_at": "Γ", "valence_spin_splitting_meV": 0, "valence_spin_splitting_coefficient_α_eV_Å": 0, "conduction_spin_splitting_meV": 0, "conduction_spin_splitting_coefficient_α_eV_Å": 0}, "ground_state": {"method": "r²SCAN+rVV10", "program": "dft", "energy_above_hull_meV_per_atom": 0, "magnetic_order": "none"}, "notes_on_the_results": {"notes": ["Without the coupling, the valence edge at Γ has three levels within 151 meV. With it, the second pair of levels there lies 113 meV lower than the first, and the third 878 meV lower. The closest fit to one threefold level has a split-off energy of 812 meV. That doesn't count as a value, since without the coupling another level lies 805 meV lower, and the coupling here may be strong enough to mingle the two.", "Without the coupling, the conduction edge isn't a threefold level that lies clear of the other bands, so it gets no split-off energy."]}, "run_times": {"this_property": ["r²SCAN single point, 2 runs (6 atoms): 9 s (75 k-points) and 24 s (192 k-points) on 4 vCPUs (Intel Xeon).", "r²SCAN single point with band energies, 3 runs (6 atoms, 75 k-points): from 8 s (bands at 12 k-points) to 16 s (bands at 58 k-points) on 4 vCPUs (Intel Xeon), summing to 32 s.", "r²SCAN+SOC single point with band energies (6 atoms, 75 k-points, with a search for the band edges over many further k-points): 92 s on 16 vCPUs (Intel Xeon).", "Together these used 29 vCPU-minutes."]}}